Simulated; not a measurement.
{"series": "Capture at the (-2/-3) level of v_Ge in germanium, alone and with a neighbouring defect", "what_changes": "the neighbour", "about": "These values are gathered from the members' own records, and the series may have further members that aren't given here. A pair of members is compared in the methods that have both. The methods disagree on it if two put it in opposite orders, each by more than any stated margin, and it's otherwise too close to tell if one is within that margin. Signs are counted likewise. A percentage is null where the mean size is within the margin. Agreement between methods doesn't show that they're right.", "quantities": [{"quantity": "the level above the valence band, in eV", "methods_and_checks": ["DFT, in supercells of 120 to 224 sites, with the screened hybrid HSE06, r²SCAN with 1/ε∞ of exact exchange (DD-r²SCAN), the middle-range hybrid HISS and plain r²SCAN. Each has its own band edges and its own curves, along the line between the two charges' minima. A small v is a vacancy. HSE06's levels passed their lab check, missing 55 measured ones, mostly in Si, Ge and GaN, by 0.13 eV on average (10% of the gap), while HISS's and r²SCAN's failed it. HSE06's differences within a host missed by 0.14 eV, nearly their own mean size, its only three in oxides were about 0.4 eV too shallow, and no gate oxide or silicon nitride was checked."], "members": [{"member": "v_Ge", "note": "Its own record has further notes. It's outside the gap in r²SCAN.", "HSE06": 0.59, "DD-r²SCAN": 0.58, "r²SCAN": 0.48}, {"member": "v_Ge–v_Ge", "note": "Its own record has further notes.", "HSE06": 0.51, "DD-r²SCAN": 0.46, "HISS": 0.67}, {"member": "v_Ge–H_i", "note": "Its own record has further notes. It's outside the gap in r²SCAN.", "HSE06": 0.6, "DD-r²SCAN": 0.59, "HISS": 0.81, "r²SCAN": 0.49}, {"member": "v_Ge–Li_i", "HSE06": 0.49, "DD-r²SCAN": 0.47, "HISS": 0.69, "r²SCAN": 0.38}, {"member": "B_Ge–v_Ge", "note": "Its own record has further notes. It's outside the gap in r²SCAN.", "HSE06": 0.61, "DD-r²SCAN": 0.59, "HISS": 0.83, "r²SCAN": 0.49}, {"member": "C_Ge–v_Ge", "note": "Its own record has further notes. It's outside the gap in r²SCAN.", "HSE06": 0.61, "DD-r²SCAN": 0.6, "HISS": 0.83, "r²SCAN": 0.5}, {"member": "N_Ge–v_Ge", "note": "Its own record has further notes.", "HSE06": 0.63, "DD-r²SCAN": 0.61, "HISS": 0.84}, {"member": "Si_Ge–v_Ge", "note": "Its own record has further notes.", "HSE06": 0.56, "DD-r²SCAN": 0.55}, {"member": "P_Ge–v_Ge", "note": "Its own record has further notes.", "HSE06": 0.59, "DD-r²SCAN": 0.58, "HISS": 0.82}, {"member": "Ga_Ge–v_Ge", "note": "Its own record has further notes.", "HSE06": 0.57, "DD-r²SCAN": 0.57, "HISS": 0.78}, {"member": "As_Ge–v_Ge", "note": "Its own record has further notes.", "HSE06": 0.59, "DD-r²SCAN": 0.58, "HISS": 0.8}, {"member": "In_Ge–v_Ge", "note": "Its own record has further notes. In In_Ge–v_Ge(-2), In has left its site. In In_Ge–v_Ge(-3), In has left its site.", "HSE06": 0.59, "DD-r²SCAN": 0.57, "HISS": 0.71}, {"member": "Sb_Ge–v_Ge", "note": "Its own record has further notes.", "HSE06": 0.55, "DD-r²SCAN": 0.54, "HISS": 0.75}, {"member": "Bi_Ge–v_Ge", "note": "Its own record has further notes. It's outside the gap in r²SCAN.", "HSE06": 0.58, "DD-r²SCAN": 0.56, "HISS": 0.74, "r²SCAN": 0.47}]}, {"quantity": "the mean of the two charges' relaxation energies, in eV", "methods_and_checks": ["DFT, in supercells of 120 to 224 sites, with the screened hybrid HSE06, r²SCAN with 1/ε∞ of exact exchange (DD-r²SCAN), the middle-range hybrid HISS and plain r²SCAN. Each has its own band edges and its own curves, along the line between the two charges' minima. A small v is a vacancy. These missed their lab check: 20 in HSE06, mostly in GaN, were too large by 0.17 eV on average (53% of their mean), as an offset and not a factor, though changes within a host were good to 28%."], "members": [{"member": "v_Ge", "note": "Its own record has further notes."}, {"member": "v_Ge–v_Ge", "note": "Its own record has further notes."}, {"member": "v_Ge–H_i", "note": "Its own record has further notes. HISS's rests on an extended curve."}, {"member": "v_Ge–Li_i", "note": "HSE06's, DD-r²SCAN's and HISS's rest on an extended curve."}, {"member": "B_Ge–v_Ge", "note": "Its own record has further notes."}, {"member": "C_Ge–v_Ge", "note": "Its own record has further notes."}, {"member": "N_Ge–v_Ge", "note": "Its own record has further notes."}, {"member": "Si_Ge–v_Ge", "note": "Its own record has further notes."}, {"member": "P_Ge–v_Ge", "note": "Its own record has further notes."}, {"member": "Ga_Ge–v_Ge", "note": "Its own record has further notes."}, {"member": "As_Ge–v_Ge", "note": "Its own record has further notes."}, {"member": "In_Ge–v_Ge", "note": "Its own record has further notes. In In_Ge–v_Ge(-2), In has left its site. In In_Ge–v_Ge(-3), In has left its site."}, {"member": "Sb_Ge–v_Ge", "note": "Its own record has further notes."}, {"member": "Bi_Ge–v_Ge", "note": "Its own record has further notes."}]}, {"quantity": "the classical barrier to capturing an electron, in eV, where the level is in the gap and the curves give one under 2.5", "methods_and_checks": ["DFT, in supercells of 120 to 224 sites, with the screened hybrid HSE06, r²SCAN with 1/ε∞ of exact exchange (DD-r²SCAN), the middle-range hybrid HISS and plain r²SCAN. Each has its own band edges and its own curves, along the line between the two charges' minima. A small v is a vacancy. These missed their lab check: half of 16 in HSE06 were 0.12 to 2.3 eV where the measured activation energy is under 0.09, so a high one doesn't show that the real capture is slow."], "members": [{"member": "v_Ge", "note": "Its own record has further notes. HSE06's, DD-r²SCAN's and HISS's rest on an extended curve.", "DD-r²SCAN": 0.01}, {"member": "v_Ge–v_Ge", "note": "Its own record has further notes. HSE06's and DD-r²SCAN's rest on an extended curve."}, {"member": "v_Ge–H_i", "note": "Its own record has further notes.", "HISS": 0.01}, {"member": "v_Ge–Li_i", "note": "HSE06's, DD-r²SCAN's and HISS's rest on an extended curve.", "HSE06": 0.0, "DD-r²SCAN": 0.0, "HISS": 0.01, "r²SCAN": 0.0}, {"member": "B_Ge–v_Ge", "note": "Its own record has further notes.", "DD-r²SCAN": 0.01, "HISS": 0.01}, {"member": "C_Ge–v_Ge", "note": "Its own record has further notes. HSE06's, DD-r²SCAN's and HISS's rest on an extended curve.", "DD-r²SCAN": 0.01, "HISS": 0.01}, {"member": "N_Ge–v_Ge", "note": "Its own record has further notes.", "HSE06": 0.0, "DD-r²SCAN": 0.0, "HISS": 0.01}, {"member": "Si_Ge–v_Ge", "note": "Its own record has further notes. HSE06's and DD-r²SCAN's rest on an extended curve."}, {"member": "P_Ge–v_Ge", "note": "Its own record has further notes."}, {"member": "Ga_Ge–v_Ge", "note": "Its own record has further notes.", "DD-r²SCAN": 0.01, "HISS": 0.01}, {"member": "As_Ge–v_Ge", "note": "Its own record has further notes."}, {"member": "In_Ge–v_Ge", "note": "Its own record has further notes. In In_Ge–v_Ge(-2), In has left its site. In In_Ge–v_Ge(-3), In has left its site."}, {"member": "Sb_Ge–v_Ge", "note": "Its own record has further notes."}, {"member": "Bi_Ge–v_Ge", "note": "Its own record has further notes.", "HSE06": 0.08}]}, {"quantity": "the classical barrier to capturing a hole, in eV, where the level is in the gap and the curves give one under 2.5"}]}